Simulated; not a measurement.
{"material": "amorphous SiO₂/largely crystalline HfO₂ with an oxide layer of 75% Y and 25% Lu", "family": "dipole layers between amorphous silica and largely crystalline hafnia", "design": {"dopant": "Y", "codopant": "Lu", "share": 25}, "added_cations_1e14_per_cm2": {"Lu": 1.81, "Y": 5.44}, "method": "Learned potentials made this structure. NEP89 quenched the two films, and PET-MAD relaxed them, and then, with every mass set to 25 u, melted the middle of the stack at 5000 K, held it at 3200 K for 4.5 ps, cooled it to 1400 K in 9 ps and then to 100 K, and relaxed it. r²SCAN at 500 eV (PAW, Γ point, dipole correction) then relaxed it for up to 12 steps, towards 0.12 eV/Å. Atoms tagged 0 stayed where the potentials put them, and those tagged 2 moved as one body. The undoped stacks' and crystalline oxides' values were calculated beforehand in the DFT code, with the same PAW files. A threshold shift is the vacuum step of a blank, which is the same stack with a layer of HfO₂, less this stack's.", "check_against_measurements": "This method missed its check: for six elements, differences between mean shifts were 0.32 V off, where 0.25 was allowed and predicting no change gives 0.44. That supports a large change's direction, and not its size. The other quantities are unchecked. No measured shift was compared for Lu. Measured with Y alone, in other stacks: −0.14 V for 0.1 nm of its oxide, and −0.22 V for 0.7 nm (Zheng et al., IEEE Transactions on Electron Devices, 2022).", "limits": "There is no silicon channel, gate metal or fixed charge, and the layer was put at the interface by hand. The potentials have no explicit long-range electrostatics. PET-MAD's energies favour large dipoles more than r²SCAN's do, so it probably exaggerates differences between layers. The slab's free faces can set its gap. The melt's height is fixed by an assumed volume for each oxide, which the added thickness mostly repeats.", "note": "This is one small glass. Its step scatters from glass to glass by 0.6 to 1.2 V, depending on the layer, so only the mean of many is a prediction. A state's shares are as the DFT code divides it among the atoms, and another division would give other shares.", "zero_of_the_shifts": "The blank only adds HfO₂ to HfO₂, which should shift nothing, yet its vacuum step lies 0.26 ± 0.05 V from that of the stack with no layer, for an unknown cause. So the zero of these shifts is unsure by about that much, and those from the blank were mostly more negative than the measured ones.", "threshold_shift_of_all_cells_V": {"mean": -0.288, "standard_error": 0.077, "cells": 128, "mean_from_the_stack_with_no_layer": -0.024}, "r2SCAN": {"vacuum_step_hafnia_less_silica_eV": -1.147, "slab_gap_eV": 4.341, "highest_filled_state_shares": {"O": 0.93, "Si": 0.0, "Hf": 0.02, "Y": 0.02, "Lu": 0.03}, "lowest_empty_state_shares": {"O": 0.53, "Si": 0.01, "Hf": 0.34, "Y": 0.09, "Lu": 0.02}, "threshold_shift_V": -0.694, "largest_force_left_eV_per_angstrom": 0.059, "dopants": {"Lu": {"effective_coordination_number": 5.12, "oxygen_bond_angstrom": 2.222, "share_of_its_oxygens_on_Si": 0.18, "share_of_its_oxygens_on_Hf": 0.91}, "Y": {"effective_coordination_number": 5.45, "oxygen_bond_angstrom": 2.293, "share_of_its_oxygens_on_Si": 0.19, "share_of_its_oxygens_on_Hf": 0.81}}, "Si_O_Si_bridges": 44, "oxygens_on_one_Si": 8, "O_O_bonds": 0}, "structure_from_the_learned_potentials": {"cell_angstrom": [10.5, 10.5, 30.0], "elements": "O Si O Si O O Si Si O Si O Si O O O O Si O O O O Si Si O O O Si O O O O O Si O O O O Si O O O O Si O O Si Si Si O O O Si O O Si O O O O O O Si Si O O O O O Si Si Si Si O Hf O O Hf O O O Hf Hf O O O Hf O Hf O Hf O O Hf O O O O Hf O O O O O Hf Hf O O Hf Hf O O Hf Hf O Hf O O Hf O O O O O O O O Hf O Hf O Hf O O O O O O Hf O O O Hf Hf Hf O O Y Y O O Y O O O Lu Y O Lu O Y O Y O O", "tags": "00111000011111000101011110011001010101110110101111110011011000000000001111222222211212111121222212111111212122222222212111122221112212121111211111111111111111111111", "positions_angstrom": [[10.264, 2.8, 5.755], [2.263, 7.018, 7.3], [3.138, 4.678, 15.978], [7.433, 1.725, 10.638], [3.028, 6.604, 11.482], [3.798, 2.827, 8.545], [10.419, 5.594, 7.795], [8.931, 3.667, 6.264], [3.517, 6.931, 6.297], [2.947, 6.136, 13.058], [4.278, 0.944, 10.359], [4.683, 2.463, 9.879], [6.312, 2.445, 9.692], [4.378, 8.796, 10.384], [2.628, 7.058, 8.88], [5.298, 7.05, 8.121], [6.586, 6.3, 8.713], [8.896, 2.142, 9.998], [7.691, 7.498, 8.778], [8.848, 6.457, 10.871], [1.378, 5.684, 7.117], [0.148, 0.19, 12.919], [4.493, 3.555, 12.683], [0.584, 4.54, 16.095], [0.314, 0.3, 11.294], [4.754, 1.205, 6.603], [3.985, 2.627, 6.94], [6.737, 0.169, 10.882], [1.698, 5.208, 13.723], [5.816, 10.239, 8.574], [1.142, 0.468, 6.386], [3.445, 2.362, 12.993], [9.658, 3.0, 8.825], [1.604, 2.698, 14.716], [2.437, 2.69, 6.392], [1.734, 0.282, 13.437], [10.167, 6.987, 8.572], [7.347, 6.23, 11.516], [4.48, 3.538, 11.061], [5.818, 3.205, 13.549], [7.506, 3.908, 5.478], [1.722, 8.644, 10.833], [5.288, 10.174, 10.117], [3.308, 9.922, 7.696], [8.344, 3.556, 14.509], [5.055, 7.336, 6.533], [0.537, 9.587, 10.264], [9.068, 7.475, 9.635], [6.389, 5.802, 10.242], [7.635, 2.273, 12.146], [9.565, 8.897, 10.174], [1.849, 4.275, 15.083], [1.452, 8.335, 6.792], [1.031, 9.946, 8.792], [3.004, 7.78, 10.344], [0.238, 0.659, 16.393], [5.306, 8.948, 6.31], [9.17, 3.068, 17.137], [4.147, 5.046, 13.152], [5.923, 6.235, 5.668], [10.247, 4.506, 8.978], [1.723, 9.815, 7.37], [6.281, 4.722, 6.239], [6.855, 5.044, 7.728], [4.933, 3.802, 6.311], [8.547, 2.899, 7.647], [9.44, 5.187, 6.574], [0.447, 2.175, 8.24], [0.943, 2.064, 6.671], [4.836, 10.209, 7.268], [2.536, 1.557, 14.018], [7.385, 3.497, 13.192], [4.222, 10.18, 17.194], [7.521, 3.869, 18.303], [0.588, 6.4, 24.459], [0.583, 8.842, 24.52], [9.338, 2.454, 24.098], [2.334, 6.449, 22.5], [4.083, 6.399, 24.457], [2.335, 1.202, 22.516], [2.334, 7.695, 24.089], [0.454, 3.711, 18.123], [7.999, 0.538, 15.501], [9.334, 9.174, 22.707], [9.473, 7.908, 19.111], [5.837, 2.454, 24.098], [4.001, 10.423, 20.789], [4.116, 9.328, 19.027], [10.469, 7.054, 16.503], [9.228, 6.337, 20.315], [5.831, 6.453, 22.499], [7.862, 2.515, 19.807], [0.587, 5.037, 22.982], [2.335, 3.92, 22.701], [7.586, 8.842, 24.522], [0.585, 3.599, 24.517], [7.56, 7.56, 20.727], [9.335, 7.698, 24.09], [0.505, 2.457, 19.754], [2.74, 7.729, 19.121], [5.581, 7.863, 19.204], [5.763, 4.807, 18.915], [2.12, 2.504, 17.579], [9.382, 1.163, 20.314], [4.085, 10.289, 22.998], [0.574, 0.145, 20.948], [9.338, 6.45, 22.503], [9.38, 1.851, 15.386], [7.586, 10.29, 23.0], [5.836, 3.925, 22.703], [7.586, 1.157, 24.475], [2.336, 2.452, 24.098], [0.585, 10.289, 22.999], [9.339, 3.92, 22.699], [7.588, 5.036, 22.98], [0.588, 1.155, 24.475], [4.083, 8.84, 24.518], [7.628, 9.07, 19.428], [4.086, 1.154, 24.474], [3.389, 0.868, 15.215], [0.559, 5.571, 20.875], [6.025, 10.406, 18.933], [9.089, 10.482, 18.762], [5.836, 9.178, 22.711], [7.589, 3.599, 24.513], [5.836, 1.206, 22.516], [5.834, 7.696, 24.089], [7.39, 5.609, 16.998], [5.953, 6.238, 20.365], [6.076, 2.513, 17.566], [4.085, 5.036, 22.981], [2.334, 9.175, 22.707], [7.681, 0.005, 20.926], [9.336, 1.201, 22.517], [4.452, 7.344, 16.524], [7.583, 6.402, 24.453], [2.286, 0.005, 18.857], [2.244, 1.298, 20.36], [7.602, 5.099, 20.815], [9.419, 4.922, 18.82], [4.084, 3.597, 24.514], [6.463, 7.396, 16.406], [2.178, 0.556, 16.923], [2.352, 6.203, 20.288], [5.985, 9.153, 15.133], [7.888, 7.203, 14.964], [5.852, 1.582, 20.302], [3.815, 9.021, 15.134], [6.894, 7.571, 12.243], [9.965, 1.51, 13.529], [4.049, 3.675, 17.92], [7.502, 8.821, 17.35], [1.893, 9.019, 16.498], [4.081, 5.455, 20.86], [6.313, 0.353, 16.803], [7.721, 8.935, 13.65], [9.823, 9.398, 13.392], [9.103, 5.603, 15.731], [3.834, 2.488, 19.836], [2.18, 6.789, 16.842], [7.488, 4.942, 12.484], [9.967, 9.047, 17.135], [3.038, 7.389, 14.032], [2.059, 5.098, 18.582]]}, "structure_after_r2SCAN": {"cell_angstrom": [10.5, 10.5, 30.0], "elements": "O Si O Si O O Si Si O Si O Si O O O O Si O O O O Si Si O O O Si O O O O O Si O O O O Si O O O O Si O O Si Si Si O O O Si O O Si O O O O O O Si Si O O O O O Si Si Si Si O Hf O O Hf O O O Hf Hf O O O Hf O Hf O Hf O O Hf O O O O Hf O O O O O Hf Hf O O Hf Hf O O Hf Hf O Hf O O Hf O O O O O O O O Hf O Hf O Hf O O O O O O Hf O O O Hf Hf Hf O O Y Y O O Y O O O Lu Y O Lu O Y O Y O O", "tags": "00111000011111000101011110011001010101110110101111110011011000000000001111222222211212111121222212111111212122222222212111122221112212121111211111111111111111111111", "positions_angstrom": [[10.264, 2.8, 5.755], [2.263, 7.018, 7.3], [2.863, 4.792, 15.798], [7.412, 1.788, 10.596], [3.002, 6.638, 11.438], [3.798, 2.827, 8.545], [10.419, 5.594, 7.795], [8.931, 3.667, 6.264], [3.517, 6.931, 6.297], [2.774, 6.155, 12.986], [4.299, 0.981, 10.371], [4.692, 2.494, 9.864], [6.306, 2.457, 9.604], [4.365, 8.84, 10.393], [2.628, 7.058, 8.88], [5.298, 7.05, 8.121], [6.586, 6.3, 8.713], [8.896, 2.143, 9.991], [7.691, 7.498, 8.778], [8.815, 6.481, 10.885], [1.378, 5.684, 7.117], [0.044, 0.285, 12.842], [4.39, 3.636, 12.616], [0.288, 4.546, 15.84], [0.273, 0.361, 11.226], [4.754, 1.205, 6.603], [3.985, 2.627, 6.94], [6.741, 0.226, 10.894], [1.497, 5.197, 13.495], [5.816, 10.239, 8.574], [1.142, 0.468, 6.386], [3.334, 2.428, 12.824], [9.658, 3.0, 8.825], [1.471, 2.745, 14.558], [2.437, 2.69, 6.392], [1.634, 0.335, 13.371], [10.167, 6.987, 8.572], [7.284, 6.351, 11.491], [4.507, 3.62, 11.002], [5.698, 3.293, 13.511], [7.506, 3.908, 5.478], [1.719, 8.687, 10.838], [5.292, 10.203, 10.117], [3.308, 9.922, 7.696], [8.222, 3.661, 14.425], [5.055, 7.336, 6.533], [0.524, 9.61, 10.258], [9.067, 7.479, 9.635], [6.371, 5.808, 10.234], [7.529, 2.476, 12.047], [9.564, 8.903, 10.163], [1.603, 4.332, 14.897], [1.452, 8.335, 6.792], [1.031, 9.946, 8.792], [2.993, 7.821, 10.324], [0.022, 0.716, 16.207], [5.306, 8.948, 6.31], [8.956, 3.058, 17.021], [4.004, 5.097, 13.136], [5.923, 6.235, 5.668], [10.247, 4.506, 8.978], [1.723, 9.815, 7.37], [6.281, 4.722, 6.239], [6.855, 5.044, 7.728], [4.933, 3.802, 6.311], [8.547, 2.899, 7.647], [9.44, 5.187, 6.574], [0.447, 2.175, 8.24], [0.943, 2.064, 6.671], [4.836, 10.209, 7.268], [2.439, 1.645, 13.875], [7.245, 3.638, 13.137], [3.995, 10.24, 16.991], [7.299, 3.98, 18.061], [0.34, 6.566, 24.222], [0.335, 9.008, 24.284], [9.089, 2.62, 23.861], [2.086, 6.615, 22.264], [3.835, 6.565, 24.221], [2.087, 1.367, 22.28], [2.086, 7.861, 23.853], [0.215, 3.83, 17.92], [7.764, 0.644, 15.232], [9.086, 9.34, 22.47], [9.23, 8.027, 18.865], [5.588, 2.62, 23.861], [3.758, 10.567, 20.573], [3.887, 9.451, 18.831], [10.311, 7.127, 16.304], [8.987, 6.463, 20.074], [5.583, 6.619, 22.263], [7.611, 2.664, 19.593], [0.339, 5.202, 22.745], [2.086, 4.085, 22.464], [7.337, 9.008, 24.286], [0.337, 3.764, 24.28], [7.324, 7.691, 20.484], [9.086, 7.863, 23.854], [0.265, 2.595, 19.551], [2.523, 7.85, 18.904], [5.348, 7.996, 18.982], [5.544, 4.945, 18.661], [1.872, 2.604, 17.382], [9.136, 1.306, 20.075], [3.837, 10.454, 22.762], [0.328, 0.282, 20.71], [9.089, 6.615, 22.267], [9.187, 1.924, 15.242], [7.338, 10.456, 22.764], [5.588, 4.09, 22.466], [7.338, 1.322, 24.238], [2.087, 2.617, 23.862], [0.337, 10.454, 22.762], [9.09, 4.085, 22.462], [7.34, 5.202, 22.743], [0.34, 1.32, 24.238], [3.835, 9.006, 24.282], [7.402, 9.213, 19.204], [3.838, 1.32, 24.237], [3.314, 1.009, 15.076], [0.312, 5.706, 20.638], [5.787, 10.543, 18.713], [8.865, 10.606, 18.538], [5.588, 9.344, 22.474], [7.34, 3.764, 24.276], [5.587, 1.371, 22.28], [5.586, 7.862, 23.853], [7.197, 5.736, 16.709], [5.709, 6.37, 20.125], [5.84, 2.62, 17.353], [3.836, 5.201, 22.745], [2.086, 9.34, 22.471], [7.439, 0.154, 20.692], [9.088, 1.366, 22.281], [4.266, 7.464, 16.294], [7.335, 6.567, 24.216], [2.056, 0.113, 18.635], [1.995, 1.424, 20.126], [7.361, 5.242, 20.58], [9.169, 5.049, 18.574], [3.836, 3.763, 24.278], [6.269, 7.535, 16.162], [1.973, 0.662, 16.718], [2.111, 6.324, 20.046], [5.752, 9.284, 14.9], [7.766, 7.458, 14.775], [5.616, 1.723, 20.068], [3.581, 9.125, 14.915], [6.82, 7.754, 12.068], [9.861, 1.625, 13.393], [3.82, 3.789, 17.71], [7.257, 8.969, 17.13], [1.69, 9.132, 16.261], [3.841, 5.59, 20.621], [6.057, 0.464, 16.579], [7.548, 9.196, 13.484], [9.698, 9.515, 13.319], [8.915, 5.775, 15.447], [3.593, 2.614, 19.6], [2.014, 6.906, 16.605], [7.334, 5.147, 12.571], [9.754, 9.121, 16.902], [2.74, 7.384, 13.996], [1.827, 5.217, 18.356]]}, "run_times": ["melt and quench of 2 cells with the learned potential PET-MAD, 64 runs (164 atoms): 2,551 to 5,134 s each on 4 vCPUs (AMD EPYC, Intel Xeon).", "r²SCAN relaxation, 128 runs (164 atoms): 140 to 786 s each on 16 vCPUs (AMD EPYC, Intel Xeon).", "HSE06 single point, 4 runs (164 atoms): 558 to 772 s each on 16 vCPUs (AMD EPYC)."]}